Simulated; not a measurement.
{"formula": "CaO", "space_group": "P6_3/mmc", "property": "elastic stiffness", "method": {"name": "r²SCAN, from the stresses under strains of about 1% with the atoms relaxed, at 0 K", "program": "dft", "known_error": "In our tests of r²SCAN on semiconductors and insulators without moments, the bulk modulus was typically 6% from the measured one (167 crystals), and the shear modulus 4%, mostly too high (57)."}, "notes": ["The constants are the independent ones, in Voigt's notation, with x along a and y in the plane of a and b.", "The first three moduli are a polycrystal's, as Hill's means of Reuss's and Voigt's bounds, and they give the sound speeds and the Debye temperature. The hydrostatic bulk modulus is a single crystal's, in the limit of zero pressure. The minimum conductivity is Cahill's estimate of what vibrations alone would carry in the same solid fully disordered, at high temperature, and isn't the crystal's.", "An elastically stable crystal can still have unstable vibrations.", "The remaining notes are on the crystal's structure and ground state.", "The gap in r²SCAN is typically 20 to 30% too narrow, by our tests."], "caution": "Some of these results are doubtful; see the notes after them.", "structure": {"cell": {"a": 3.981, "c": 4.77}, "sites": [["Ca", "2c", "1/3", "2/3", 0.25], ["O", "2d", "1/3", "2/3", 0.75]], "relaxed_in": "r²SCAN", "starting_structure": "a calculated one from the Alexandria database"}, "values": {"bulk_modulus_GPa": 94.0, "shear_modulus_GPa": 36.1, "young_modulus_GPa": 96.1, "poisson_ratio": 0.33, "elastically_stable": true, "elastic_constants_GPa": {"C11": 125, "C12": 96.5, "C13": 50.0, "C33": 207, "C44": 63.6}, "density_g_per_cm3": 2.84, "hydrostatic_bulk_modulus_GPa": 93.6, "bulk_modulus_bounds_GPa": [93.6, 94.3], "shear_modulus_bounds_GPa": [26.7, 45.6], "universal_anisotropy_index": 3.5, "bulk_over_shear_modulus": 2.6, "young_moduli_along_x_y_z_GPa": [49.2, 49.2, 184], "linear_compressibilities_along_x_y_z_per_TPa": [3.85, 3.85, 2.98], "longitudinal_sound_speed_km_per_s": 7.07, "transverse_sound_speed_km_per_s": 3.56, "mean_sound_speed_km_per_s": 4.0, "debye_temperature_K": 469, "minimum_lattice_thermal_conductivity_W_per_m_K": 1.2}, "measured": ["Measured on CaO (rock salt, Fm-3m): Debye temperature 674.4 K (298 K, from elastic constants, Hill average, pulse ultrasonics).", "Measured on CaO (rock salt, Fm-3m): Debye temperature 674.9 K (single crystal, 298 K, from elastic constants, Hill average from single-crystal constants).", "Measured on CaO (lime, Fm-3m): Debye temperature 654 K (from elastic constants).", "Measured on CaO (Fm-3m): Poisson's ratio 0.23.", "Measured on CaO (rock salt, Fm-3m): Poisson's ratio 0.212 (298 K, Hill average of single-crystal constants, ultrasonic pulse).", "Measured on CaO (Fm-3m): Poisson's ratio 0.21 (polycrystal, 298 K).", "Measured on CaO (Fm-3m): Young's modulus 200 GPa (ceramic).", "Measured on CaO (Fm-3m): Young's modulus 181 GPa (polycrystal, 273 K).", "Measured on CaO (rock salt, Fm-3m): bulk modulus 117 GPa (298 K, adiabatic, pulse ultrasonics).", "Measured on CaO (lime, Fm-3m): bulk modulus 111 GPa (298 K, isothermal).", "Measured on CaO (Fm-3m): bulk modulus 105.9 GPa (polycrystal, 298 K, adiabatic).", "Measured on CaO (cubic, Fm-3m): density 3300 kg/m³ (293 K).", "Measured on CaO (halite, Fm-3m): density 3.35 g/cm³ (calculated from molar volume).", "Measured on CaO (cubic, Fm-3m): density 3.4 g/cm³ (293 K).", "Measured on CaO (Fm-3m): longitudinal speed of sound 8.12 km/s (298 K).", "Measured on CaO (rock salt, Fm-3m): longitudinal speed of sound 8.211 km/s (298 K, Hill average of single-crystal constants, pulse ultrasonics).", "Measured on CaO (lime, Fm-3m): shear modulus 81.2 GPa (298 K).", "Measured on CaO (cubic, Fm-3m): shear modulus 81.2 GPa.", "Measured on CaO (rock salt, Fm-3m): transverse speed of sound 4.932 km/s (298 K, Hill average of single-crystal constants, ultrasonic pulse).", "Measured on CaO (rock salt, Fm-3m): transverse speed of sound 4.88 km/s (polycrystal).", "Measured on CaO (Fm-3m): transverse speed of sound 4.92 km/s (298 K)."], "ground_state": {"method": "r²SCAN", "program": "dft", "energy_above_hull_meV_per_atom": 101, "magnetic_order": "none"}, "notes_on_the_results": {"notes": ["The crystal is so anisotropic that its polycrystal's shear modulus, and what follows from that, is only a rough guide.", "The remaining notes are on the crystal's structure and ground state.", "The crystal lies 101 meV per atom above another structure of this formula, a measured one (COD 9006712) in space group Fm-3m."]}, "run_times": {"this_property": ["r²SCAN relaxation in a fixed cell for the elastic constants, 4 runs (4 atoms, 384 k-points): from 6 s (1 step) to 17 s (4 steps) on 4 vCPUs (Intel Xeon), summing to 45 s."]}}